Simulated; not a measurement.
{"formula": "Nb7Fe6B8", "space_group": "P6/m", "property": "relaxed structure and formation energy", "method": {"name": "r²SCAN", "program": "dft", "known_error": "On magnetic metals in our tests, it missed measured formation enthalpies by 0.08 eV per atom and volumes by 2% on average. Its competing phases and elements may have used any of our builds. Put on one zero, their energies agreed within 0.13 meV per atom in nine of ten, but about one magnetic run in fifty ended in another state."}, "notes": ["A learned potential took the relaxation's first steps, and DFT finished it. No distortion of lower symmetry was looked for, except any that an order of spins or orbitals brings, so the crystal may be unstable against one.", "The hull is built from a list of measured and predicted phases of these elements, in the same method. Most of those were relaxed by a learned potential and then loosely by DFT, which in a few left the potential's cell as it was.", "In our tests the cohesive energies of 22 transition metals missed by 0.4 eV per atom on average, and a compound carries its elements' errors in proportion.", "The states at the Fermi level are averaged over about 0.1 eV.", "A label such as Nb1 counts that element's sites, in the structure's order.", "The formation energy is relative to bcc Nb, ferromagnetic bcc Fe and α-rhombohedral B.", "Our list of phases has no other structure of this formula, so none was compared.", "r²SCAN puts the magnetic metals Cr, Fe and Co too low in energy beside many of their compounds, so one that has been made can seem unstable, most of all where that element is among its competing phases. In our tests, the formation energies of CoSb, Co₂P, Zr₂Co, HfCo₂, FeGe, FeSi and Cr₃Si lay about 0.1 to 0.2 eV per atom above measured ones, but those of Pt's alloys with Cr or Fe (CrPt₃, FePt, FePt₃ and Fe₃Pt) lay about as far below.", "r²SCAN can give a metal moments that are too large, or that the real one lacks, and can choose the wrong order."], "caution": "Some of these results are doubtful; see the notes after them.", "values": {"formation_energy_eV_per_atom": -0.538, "energy_above_hull_meV_per_atom": 65, "cohesive_energy_eV_per_atom": 6.37, "band_gap_eV": 0.0, "states_at_fermi_level_per_eV_per_atom": 0.31, "unenhanced_sommerfeld_coefficient_mJ_per_K2_per_mol_of_atoms": 0.73, "density_g_per_cm3": 7.78, "volume_Å3_per_atom": 10.9, "magnetic_order": "antiferromagnetic", "kind_of_order_is_decided_in_this_method": true, "net_moment_μB_per_formula_unit": 0.0, "dimensions_of_bonding": 3, "is_polar": false, "nearest_neighbours_Å": {"B–B": 1.84, "Fe–B": 2.18, "Nb–B": 2.39}, "neighbours": {"Nb1": "12 B at 2.44 Å and 8 Nb (6 at 3.11 and 2 at 3.20 Å)", "Nb2": "5 B (4 at 2.39 and 1 at 2.47 Å), 6 Fe (2 at 2.66, 2 at 2.67 and 2 at 2.70 Å) and 6 Nb (3 at 3.11, 2 at 3.20 and 1 at 3.29 Å)", "Fe": "3 B (2 at 2.18 and 1 at 2.32 Å), 3 Fe (2 at 2.56 and 1 at 2.80 Å) and 6 Nb (2 at 2.66, 2 at 2.67 and 2 at 2.70 Å)", "B1": "6 Fe at 2.18 Å and 3 Nb at 2.47 Å", "B2": "2 B at 1.84 Å (120° apart), 1 Fe at 2.32 Å and 6 Nb (4 at 2.39 and 2 at 2.44 Å)"}, "lowest_mixture_of_other_formulas": [{"formula": "Nb5B6", "space_group": "Cmmm", "share_of_atoms": 0.524, "formation_energy_eV_per_atom": -0.842, "structure_is_from": "the Materials Project"}, {"formula": "Fe", "share_of_atoms": 0.286}, {"formula": "NbB", "space_group": "Cmcm", "share_of_atoms": 0.191, "formation_energy_eV_per_atom": -0.851, "structure_is_from": "the Materials Project"}], "energy_above_that_mixture_meV_per_atom": 65}, "structure": {"cell": {"a": 9.091, "c": 3.198}, "sites": [["Nb", "1a", 0, 0, 0], ["Nb", "6j", 0.0843, 0.3766, 0], ["Fe", "6k", 0.1612, 0.6451, 0.5], ["B", "2c", "1/3", "2/3", 0], ["B", "6k", 0.0712, 0.8428, 0.5]], "relaxed_in": "r²SCAN", "before_relaxation": {"source": "a guess, made by putting other elements into another crystal's structure, and relaxing or resizing it with learned potentials", "space_group": "P6/m", "cell": {"a": 9.131, "c": 3.22}, "sites": [["Nb", "1a", 0, 0, 0], ["Nb", "6j", 0.0852, 0.3772, 0], ["Fe", "6k", 0.1595, 0.6424, 0.5], ["B", "2c", "1/3", "2/3", 0], ["B", "6k", 0.0713, 0.8423, 0.5]]}}, "notes_on_the_results": {"notes": ["The relaxed crystal is itself among the listed phases, one built by analogy with a form of Nb₇Ru₆B₈.", "A non-collinear magnetic order, of which none was calculated, is likely to be lower.", "In its magnetic order, a distortion shifts atoms by up to 0.01 Å, which is averaged out in the structure that is given."]}, "run_times": {"relaxation_and_ground_state": ["The learned potential PET-OMat, first guess at the structure, which DFT may not use (21 atoms): 9 s on 4 vCPUs (AMD EPYC).", "r²SCAN single point (21 atoms, 63 k-points, spin-polarised): 24 s on 4 vCPUs (AMD EPYC).", "r²SCAN single point, 24 runs: from 6 s (21 atoms, 300 k-points, light settings) to 87 s (21 atoms, 384 k-points, spin-polarised) on 16 vCPUs (AMD EPYC), summing to 14 min.", "r²SCAN relaxation, 5 runs (spin-polarised): from 16 s to 79 s (both of those: 21 atoms, 192 k-points, 6 steps) on 16 vCPUs (AMD EPYC), summing to 3.9 min.", "r²SCAN single point with band energies (21 atoms, 384 k-points, bands at 280 k-points, spin-polarised): 2.2 min on 16 vCPUs (AMD EPYC).", "Together these used 5.3 vCPU-hours."]}}